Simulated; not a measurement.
{"formula": "Cs2BeBr4", "space_group": "P2_1/m", "property": "relaxed structure and formation energy", "method": {"name": "r²SCAN+rVV10", "program": "dft"}, "notes": ["A learned potential took the relaxation's first steps, and DFT finished it. No distortion of lower symmetry was looked for, except any that an order of spins or orbitals brings, so the crystal may be unstable against one.", "The hull is built from a list of measured and predicted phases of these elements, in the same method. Most of those were relaxed by a learned potential and then loosely by DFT, which in a few left the potential's cell as it was.", "A label such as Cs1 counts that element's sites, in the structure's order.", "The formation energy is relative to bcc Cs, hcp Be and solid Br₂.", "The gap of a halide in r²SCAN+rVV10 is typically 25 to 35% too narrow, by our tests."], "values": {"formation_energy_eV_per_atom": -1.739, "energy_above_hull_meV_per_atom": 16, "cohesive_energy_eV_per_atom": 3.36, "band_gap_eV": 5.1, "gap_is_direct": false, "least_direct_gap_eV": 5.16, "density_g_per_cm3": 3.98, "volume_Å3_per_atom": 35.39, "magnetic_order": "none", "dimensions_of_bonding": 3, "is_polar": false, "nearest_neighbours_Å": {"Be–Br": 2.18, "Cs–Br": 3.5}, "neighbours": {"Cs1": "10 Br at 3.68 to 4.16 Å and 1 Be at 3.81 Å", "Cs2": "9 Br at 3.50 to 3.75 Å", "Be": "4 Br (1 at 2.18, 2 at 2.19 and 1 at 2.24 Å) [BeBr₄ tetrahedron]", "Br1": "1 Be at 2.24 Å and 5 Cs at 3.50 to 3.75 Å", "Br2": "1 Be at 2.18 Å and 4 Cs (1 at 3.54 and 3 at 3.72 Å)", "Br3": "1 Be at 2.19 Å and 5 Cs at 3.63 to 4.16 Å"}, "shortest_distances_of_other_pairs_Å": {"Cs–Be": 3.78}, "lowest_mixture_of_other_formulas": [{"formula": "Cs3BeBr5", "space_group": "I4/mcm", "share_of_atoms": 0.643, "formation_energy_eV_per_atom": -1.819, "structure_is_by_analogy": true}, {"formula": "CsBeBr3", "space_group": "C2/m", "share_of_atoms": 0.357, "formation_energy_eV_per_atom": -1.577, "structure_is_by_analogy": true}], "energy_above_that_mixture_meV_per_atom": -6}, "structure": {"cell": {"a": 7.029, "b": 7.319, "c": 9.74, "beta": 98.59}, "sites": [["Cs", "2e", 0.1966, 0.25, 0.379], ["Cs", "2e", 0.6891, 0.25, 0.9718], ["Be", "2e", 0.1868, 0.25, 0.7694], ["Br", "2e", 0.1917, 0.25, 0.0004], ["Br", "2e", 0.8924, 0.25, 0.6603], ["Br", "4f", 0.3362, 0.0058, 0.7121]], "relaxed_in": "r²SCAN+rVV10", "before_relaxation": {"source": "a calculated one from the Alexandria database", "space_group": "P2_1/m", "cell": {"a": 7.518, "b": 7.487, "c": 10.19, "beta": 101.19}, "sites": [["Cs", "2e", 0.15, 0.25, 0.3887], ["Cs", "2e", 0.6845, 0.25, 0.9654], ["Be", "2e", 0.1667, 0.25, 0.7816], ["Br", "2e", 0.1878, 0.25, 0.0024], ["Br", "2e", 0.8843, 0.25, 0.6721], ["Br", "4f", 0.3074, 0.0131, 0.7215]]}}, "notes_on_the_results": {"notes": ["The crystal lies 16 meV per atom above another structure of this formula, one built by analogy with a form of Cs₂ZnBr₄, in space group Pnma. That structure has a formation energy of −1.754 eV per atom and 34.4 Å³ per atom, and is listed with 28 atoms in its primitive cell. On its own mesh of k-points, that structure's gap is 5.3 eV in r²SCAN+rVV10.", "No moments survive from a start with parallel spins.", "The band gap is indirect, from the zone-boundary point k = (0.5, 0, 0) to Γ. The least direct gap lies at Γ. Here k is in the reciprocal axes of the conventional cell."], "on_the_method": {"known_error": "On compounds with a large volume per atom in our tests, it missed measured formation enthalpies by 0.06 eV per atom and volumes by 1.7% on average. Its competing phases and elements may have used any of our builds. Put on one zero, their energies agreed within 0.13 meV per atom in nine of ten, but about one magnetic run in fifty ended in another state."}}, "run_times": {"relaxation_and_ground_state": ["The learned potential PET-MAD, first guess at the structure, which DFT may not use (14 atoms): 13 s on 4 vCPUs (AMD EPYC).", "r²SCAN+rVV10 single point (14 atoms, 24 k-points, spin-polarised): 11 s on 16 vCPUs (Intel Xeon).", "r²SCAN+rVV10 relaxation, 2 runs (14 atoms): 11 s (24 k-points, 7 steps) and 15 s (90 k-points, 2 steps) on 16 vCPUs (Intel Xeon).", "r²SCAN+rVV10 single point with band energies, 2 runs (14 atoms, 24 k-points): 7 s (bands at 21 k-points) and 11 s (bands at 70 k-points) on 16 vCPUs (Intel Xeon).", "Together these used 16 vCPU-minutes."]}}